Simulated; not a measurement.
{"formula": "BaIr2GaGe", "space_group": "P4/nmm", "property": "optical response and colour of a metal", "method": {"name": "r²SCAN", "program": "dft", "known_error": "In our tests on 21 metals, its reflectance near 633 nm missed the measured one by 4 percentage points in the median, but by 19 to 28 in copper, TiN and AuAl₂, and in an earlier test by 38 in VN."}, "notes": ["The spectrum is that of independent particles, without local fields or spin–orbit coupling. The free electrons' damping isn't calculated, but taken as 0.1 eV. The transitions between bands are smeared by 0.1 eV, and their lifetimes, which would smooth peaks and dips, are left out.", "A reflectance is a flat surface's at normal incidence, and the colour is that of its mirror reflection in daylight. They and ε are means over polarisations. The film is free-standing and has that mean ε, and the sunlight is AM1.5G. The sphere is far smaller than the wavelength, and a value for a range is a mean over photon energy. The dip is the lowest clear local minimum from 390 to 750 nm, and its place is only rough.", "The lowest plasmon is taken as the first energy at which ε₁ rises through zero with an ε₂ under 2, or under 5 if that zero is sharp. The strongest peak of energy loss can lie far higher. Over 8 eV ε₁ often grazes zero, so the plasmon can be many eV wide, and another zero could have counted. Its energy hasn't been tested against measurement."], "values": {"unscreened_plasma_energy_of_free_electrons_eV": 3.72, "least_unscreened_plasma_energy_over_polarisations_eV": 3.44, "polarisation_of_plasmon_and_onset": "across c", "lowest_plasmon_eV": 12.65, "interband_onset_eV": null, "reflectance_percent": {"450 nm": 52, "550 nm": 48, "633 nm": 52, "650 nm": 52}, "permittivity_at_633_nm": {"ε1": 1.0, "ε2": 18}, "dip_in_reflectance": {"wavelength_nm": 520, "reflectance_percent": 47}, "interband_ε2": {"0.5 eV": 47, "0.75 eV": 45, "1 eV": 26, "1.25 eV": 21, "1.5 eV": 22, "2 eV": 18, "3 eV": 12, "5 eV": 6.5}, "colour_CIELAB": {"L*": 76, "a*": 4, "b*": -2, "C*": 5}, "sunlight_absorbed_by_an_opaque_piece_percent": 45, "daylight_through_a_10_nm_film_percent": 27, "width_of_hyperbolic_range_eV": 0.0, "absorption_of_a_small_sphere_in_water_um2_per_um3": {"400 to 700 nm": 16, "700 to 1350 nm": 5.7}, "mean_interband_ε2_from_800_to_2500_nm": 32}, "structure": {"origin_choice": 2, "cell": {"a": 4.299, "c": 10.755}, "sites": [["Ba", "2c", 0.25, 0.25, 0.2515], ["Ir", "2a", 0.75, 0.25, 0], ["Ir", "2c", 0.25, 0.25, 0.6295], ["Ga", "2b", 0.75, 0.25, 0.5], ["Ge", "2c", 0.25, 0.25, 0.8808]], "relaxed_in": "r²SCAN", "starting_structure": "a guess, made by putting other elements into a known structure and scaling its cell"}, "ground_state": {"method": "r²SCAN", "program": "dft", "energy_above_hull_meV_per_atom": 88, "magnetic_order": "none"}, "notes_on_the_results": {"notes": ["The free electrons' plasma energy is 3.72 eV (3.9 across c and 3.4 along c). The plasmon is given for light polarised across c, where the crystal conducts best. That polarisation's ε₁ first rises through zero at 0.73 eV, but with an ε₂ of 33 that is too damped to count as a plasmon. The lowest zero that is sharp, or has little loss, is the plasmon at 12.65 eV.", "Up to 8 eV, the mean ε₂ of the transitions between bands has a local peak of 53 at 0.6 eV. For light polarised across c, the ε₂ of the transitions between bands is already over 1 at 0.3 eV, the lowest energy that is looked at, so no onset is given. A clear window, in which it stays under 1 just above the plasmon, is looked for only where the plasmon lies under 5 eV.", "At 633 nm, by axis, ε is 3.1 + 21i across c and −3.1 + 14i along c.", "The absorption of a small sphere of it in water has no strong, clear peak between 0.5 and 5 eV, but rises to 63 μm² per μm³ by 5 eV. The sphere's plasmon needs ε₁ near −3.5 and a small ε₂.", "From 0.74 eV to 2.26 eV, ε₁ is negative for one polarisation and positive for another, and that is the widest of several such stretches. But to count as hyperbolic it has to be larger in size than ε₂ in both, and no such range is 0.05 eV wide. Within that stretch it comes nearest at 1.40 eV, where ε is 10 + 23i across c and −10 + 17i along c."]}, "run_times": {"this_property": ["r²SCAN single point with independent-particle optics (10 atoms, 294 k-points, 147-point k-mesh for the optics, 164 bands, k·p interpolation between the k-points): 2.5 min on 4 vCPUs (Intel Xeon)."]}}